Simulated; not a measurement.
{"formula": "Hf3Fe4P4", "space_group": "Immm", "property": "magnetocrystalline anisotropy and orbital moments", "method": {"name": "r²SCAN with spin–orbit coupling, in the projected form, by second variation, summed by tetrahedra, without the spins' canting", "program": "dft", "known_error": "On 20 ferromagnetic metals in our tests, given their measured structures and orders, it had the measured easy direction for 16 and the anisotropy constant within a factor of two for 10, but another order can reverse its sign. r²SCAN has no unique form for spins that can tilt. On 60 random magnets with small cells, in the DFT code but with smearing, older PAW data and coarser k-meshes, the spin–orbit part in its multicollinear form, which we trust less, differed from the projected form's by a median of 21%, and had the other sign for 6."}, "notes": ["The anisotropy field is 2K/M, the magnetic hardness is √(K/μ₀M²), and the bound on the energy product is for a coercivity as large as that field.", "With so heavy an element, second variation can be a third off a self-consistent result.", "The anisotropy is for 0 K, and includes the dipolar energy. We haven't tested the orbital moments against measurements.", "An element's sites are numbered as they come in the structure.", "The remaining notes are on the crystal's structure and ground state.", "r²SCAN puts the magnetic metals Cr, Fe and Co too low in energy beside many of their compounds, so one that has been made can seem unstable, most of all where that element is among its competing phases.", "r²SCAN can give a metal moments that are too large, or that the real one lacks, and can choose the wrong order."], "caution": "The crystal's structure or ground state is in some doubt; see the notes after the results.", "values": {"anisotropy_constant_MJ_per_m3": 0.51, "anisotropy_energy_meV_per_magnetic_atom": 0.12, "easy_axis": "b", "hard_axis": "a", "direction_is_clear_of_the_k_point_error": true, "anisotropy_field_T": 2.1, "magnetic_hardness_parameter": 1.32, "bound_on_the_energy_product_kJ_per_m3": 73, "spin_magnetisation_T": 0.61, "orbital_moments_μB": {"spins along b": {"Hf1": -0.022, "Hf2": -0.02, "Fe": 0.078}, "spins along c": {"Hf1": -0.003, "Hf2": -0.017, "Fe": 0.067}}}, "structure": {"cell": {"a": 3.502, "b": 6.996, "c": 12.439}, "sites": [["Hf", "2a", 0, 0, 0], ["Hf", "4j", 0.5, 0, 0.3812], ["Fe", "8l", 0, 0.3032, 0.3234], ["P", "4h", 0, 0.2127, 0.5], ["P", "4i", 0, 0, 0.2223]], "relaxed_in": "r²SCAN", "starting_structure": "a calculated one from the Alexandria database"}, "ground_state": {"method": "r²SCAN", "program": "dft", "energy_above_hull_meV_per_atom": 72, "magnetic_order": "ferromagnetic", "kind_of_order_is_decided_in_this_method": false}, "notes_on_the_results": {"notes": ["Spin–orbit coupling is added to the collinear state by second variation. In r²SCAN the spin moments within atomic spheres are Hf1 −0.05, Hf2 −0.13, Fe 2.15 μB.", "The easiest direction is b. Spins along c cost 0.120 meV per magnetic atom more, and along a, the hardest, 0.147. The barrier between the first two is K = 0.51 MJ/m³, to within about 0.04 from the k-points and how they are summed.", "In meV per magnetic atom, the energy along c less that along b is made of +0.121 from spin–orbit coupling in second variation with smearing, −0.010 from removing the smearing and +0.009 from the dipolar fields between the atoms (without a sample's shape). Half the change in each element's spin–orbit energy is Hf +0.147, Fe −0.015, P +0.003. That splits what two elements cause together equally between them, and would add up to the first part if second order were exact.", "Orbital moments are means over a site's atoms, projected on orthogonalised (Löwdin) atomic orbitals, in second variation, and positive where parallel to the atom's spin.", "The dipolar part is summed over the spin density of the run without spin–orbit coupling. It leaves out each atom's field on itself, taking an atom to be all the points that lie nearest to it. With touching spheres as the atoms, it would be +0.010 meV per magnetic atom, in place of +0.009.", "In its projected form, r²SCAN sees the spin density only along the direction that is being tested, so a tilt of the spins away from that direction has no exchange field. Symmetry lets the spins cant when they lie along some of these directions. The projected form leaves out the energy of that canting, which can exceed the whole anisotropy, and reverse its sign.", "The finest k-mesh has 2,592 points. The directions' energies are summed on it by tetrahedra, which have no smearing but converge more slowly with the k-mesh. The density, the spin and orbital moments and the elements' shares have a Gaussian smearing of 0.1 eV. The PAW data and the cutoff, of 561 eV, are the defaults of the DFT code.", "The remaining notes are on the crystal's structure and ground state.", "The magnetic order is undecided, since the lowest states are too close to rank with confidence."]}, "run_times": {"this_property": ["r²SCAN single point (11 atoms, 324 k-points, spin-polarised): 25 s on 8 vCPUs (Intel Xeon).", "NumPy and SciPy, dipolar sum over the spin density: 4 s on 8 vCPUs (Intel Xeon).", "r²SCAN single point with force-theorem magnetic anisotropy, continued from the converged state (11 atoms, 324 k-points, 2,592-point k-mesh for the non-self-consistent bands, spin-polarised): 4.2 min on 8 vCPUs (Intel Xeon).", "Together these used 38 vCPU-minutes."]}}